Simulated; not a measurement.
{"material": "amorphous SiO₂/largely crystalline HfO₂ with an oxide layer of 75% Sn and 25% Mg", "family": "dipole layers between amorphous silica and largely crystalline hafnia", "design": {"dopant": "Sn", "codopant": "Mg", "share": 25}, "added_cations_1e14_per_cm2": {"Mg": 1.81, "Sn": 5.44}, "method": "Learned potentials made this structure. NEP89 quenched the two films, and PET-MAD relaxed them, and then, with every mass set to 25 u, melted the middle of the stack at 5000 K, held it at 3200 K for 4.5 ps, cooled it to 1400 K in 9 ps and then to 100 K, and relaxed it. r²SCAN at 500 eV (PAW, Γ point, dipole correction) then relaxed it for up to 12 steps, towards 0.12 eV/Å. Atoms tagged 0 stayed where the potentials put them, and those tagged 2 moved as one body. The undoped stacks' and crystalline oxides' values were calculated beforehand in the DFT code, with the same PAW files. A threshold shift is the vacuum step of a blank, which is the same stack with a layer of HfO₂, less this stack's.", "check_against_measurements": "This method missed its check: for six elements, differences between mean shifts were 0.32 V off, where 0.25 was allowed and predicting no change gives 0.44. That supports a large change's direction, and not its size. The other quantities are unchecked. No measured shift was compared for Sn.", "limits": "There is no silicon channel, gate metal or fixed charge, and the layer was put at the interface by hand. The potentials have no explicit long-range electrostatics. PET-MAD's energies favour large dipoles more than r²SCAN's do, so it probably exaggerates differences between layers. The slab's free faces can set its gap. The melt's height is fixed by an assumed volume for each oxide, which the added thickness mostly repeats.", "note": "This is one small glass. Its step scatters from glass to glass by 0.6 to 1.2 V, depending on the layer, so only the mean of many is a prediction. A state's shares are as the DFT code divides it among the atoms, and another division would give other shares.", "zero_of_the_shifts": "The blank only adds HfO₂ to HfO₂, which should shift nothing, yet its vacuum step lies 0.26 ± 0.05 V from that of the stack with no layer, for an unknown cause. So the zero of these shifts is unsure by about that much, and those from the blank were mostly more negative than the measured ones. This layer's mean shift is negative from the blank and positive from the stack with no layer, so the calculation doesn't show which way it moves a threshold.", "threshold_shift_of_all_cells_V": {"mean": -0.098, "standard_error": 0.077, "cells": 116, "mean_from_the_stack_with_no_layer": 0.179}, "r2SCAN": {"vacuum_step_hafnia_less_silica_eV": -0.016, "slab_gap_eV": 1.798, "highest_filled_state_shares": {"Si": 0.0, "O": 0.95, "Hf": 0.05, "Sn": 0.0, "Mg": 0.0}, "lowest_empty_state_shares": {"Si": 0.05, "O": 0.56, "Hf": 0.02, "Sn": 0.37, "Mg": 0.0}, "threshold_shift_V": -1.779, "largest_force_left_eV_per_angstrom": 0.441, "dopants": {"Mg": {"effective_coordination_number": 4.28, "oxygen_bond_angstrom": 1.993, "share_of_its_oxygens_on_Si": 0.33, "share_of_its_oxygens_on_Hf": 0.67}, "Sn": {"effective_coordination_number": 4.71, "oxygen_bond_angstrom": 2.009, "share_of_its_oxygens_on_Si": 0.37, "share_of_its_oxygens_on_Hf": 0.63}}, "Si_O_Si_bridges": 42, "oxygens_on_one_Si": 12, "O_O_bonds": 0}, "structure_from_the_learned_potentials": {"cell_angstrom": [10.5, 10.5, 29.0], "elements": "Si O O Si O O Si O O O O O O O O O O O Si Si O Si O O O O Si Si O O Si O O Si Si O Si O Si Si O O O O Si Si O O O O O O O Si Si O O O Si Si Si O O Si O O O Si O O O Si O O O O Hf O O O O Hf O O O O Hf O O O O O O Hf O Hf O O Hf O O O O Hf Hf Hf Hf Hf O Hf Hf Hf Hf O Hf Hf Hf O Hf O O O O Hf O Hf O O O O O O O O O O Hf O O Hf O Hf O O O Sn O O Mg O O Sn O O Sn O Sn O O O Sn Sn Mg O O O", "tags": "0010011010001101100100001001101110110010011110000110110111001001011101011112112111121122221212222122122211212111212211221112211122121222112221121111111111111111111111", "positions_angstrom": [[9.808, 4.388, 6.064], [6.827, 3.411, 7.858], [8.364, 7.454, 15.247], [0.954, 9.727, 6.512], [6.502, 7.398, 5.516], [5.011, 6.747, 9.849], [2.94, 4.455, 9.227], [2.878, 5.903, 8.42], [8.716, 7.456, 9.866], [0.759, 0.532, 5.526], [5.803, 4.938, 6.068], [9.678, 7.114, 7.52], [9.934, 5.525, 14.382], [6.588, 1.272, 16.256], [9.866, 4.404, 7.679], [3.067, 8.393, 9.274], [8.4, 2.252, 11.41], [4.779, 7.23, 7.353], [6.358, 0.833, 6.5], [8.405, 0.672, 11.117], [8.28, 4.0, 5.67], [10.03, 7.358, 5.957], [0.396, 3.266, 5.572], [7.738, 0.859, 7.399], [6.684, 4.211, 10.235], [0.888, 8.255, 5.831], [6.811, 3.658, 6.262], [10.149, 7.055, 10.56], [2.115, 10.04, 11.232], [4.859, 0.7, 7.216], [0.022, 4.474, 9.129], [3.205, 7.762, 11.842], [5.927, 2.562, 12.473], [3.263, 0.778, 7.65], [5.843, 3.333, 9.138], [3.127, 4.513, 10.848], [3.914, 7.117, 8.696], [10.159, 9.804, 7.534], [5.759, 1.418, 11.42], [6.037, 6.415, 6.711], [4.265, 3.652, 8.677], [7.891, 4.634, 12.431], [5.798, 1.876, 9.831], [1.486, 3.747, 9.023], [3.077, 4.648, 12.462], [0.844, 1.93, 6.377], [7.196, 6.24, 7.87], [6.655, 10.052, 5.519], [10.175, 5.834, 5.39], [1.728, 1.897, 11.45], [0.412, 5.94, 9.708], [2.39, 1.992, 6.94], [0.746, 8.224, 10.608], [2.9, 0.952, 10.81], [7.415, 8.677, 5.913], [9.948, 6.703, 12.166], [9.37, 4.087, 10.178], [3.082, 0.996, 9.236], [9.21, 0.554, 8.046], [8.287, 7.394, 8.288], [8.041, 3.799, 11.072], [6.299, 2.237, 5.655], [8.869, 8.301, 5.269], [2.327, 8.485, 10.715], [10.222, 1.77, 7.576], [6.766, 7.453, 12.464], [9.451, 10.468, 12.158], [3.551, 2.742, 14.851], [7.6, 8.695, 7.555], [8.995, 0.386, 9.631], [2.43, 9.941, 7.18], [0.522, 6.296, 13.467], [3.89, 1.192, 14.734], [0.918, 3.92, 18.483], [7.046, 4.706, 17.288], [6.162, 8.924, 23.72], [4.349, 0.995, 19.423], [2.742, 2.374, 19.595], [2.664, 8.927, 23.722], [9.598, 5.274, 20.085], [9.84, 0.234, 20.068], [3.214, 7.877, 17.034], [7.048, 7.23, 18.229], [4.409, 6.522, 21.718], [4.279, 7.628, 18.804], [4.622, 10.004, 18.032], [4.407, 2.524, 23.294], [9.66, 6.485, 23.679], [0.911, 9.246, 21.909], [2.66, 3.672, 23.731], [6.09, 10.43, 20.146], [6.158, 1.231, 23.665], [6.885, 0.194, 11.421], [2.661, 10.361, 22.188], [0.903, 1.276, 21.709], [6.163, 10.362, 22.192], [4.406, 1.271, 21.708], [6.357, 9.049, 15.991], [9.662, 10.366, 22.195], [9.662, 8.929, 23.726], [6.196, 2.227, 18.982], [4.412, 9.244, 21.903], [7.911, 1.275, 21.712], [4.412, 7.778, 23.298], [8.092, 6.335, 13.528], [4.796, 0.03, 16.095], [0.908, 2.524, 23.299], [8.023, 10.23, 16.361], [6.155, 3.672, 23.721], [0.714, 5.999, 19.137], [7.832, 1.152, 19.611], [7.939, 5.562, 18.888], [7.913, 7.778, 23.299], [9.557, 6.127, 17.684], [6.159, 5.112, 22.198], [2.659, 5.113, 22.204], [1.006, 9.716, 19.276], [2.293, 3.065, 15.86], [0.911, 7.78, 23.304], [9.659, 1.233, 23.669], [1.558, 6.643, 17.149], [2.729, 10.282, 20.088], [2.562, 5.419, 20.018], [9.661, 5.115, 22.205], [7.914, 6.524, 21.716], [6.53, 6.832, 16.247], [0.806, 1.129, 18.114], [4.941, 3.525, 15.307], [7.911, 3.998, 21.912], [7.915, 9.247, 21.906], [4.336, 4.436, 18.022], [2.661, 6.485, 23.675], [6.226, 5.213, 20.049], [2.657, 1.23, 23.66], [0.91, 3.999, 21.917], [6.164, 6.482, 23.669], [0.661, 0.223, 16.225], [9.064, 2.696, 19.391], [4.406, 3.995, 21.906], [7.909, 2.526, 23.298], [9.658, 3.675, 23.731], [0.468, 2.284, 19.7], [1.255, 0.291, 14.325], [0.907, 6.526, 21.721], [3.593, 9.092, 15.561], [2.689, 3.314, 17.8], [0.46, 7.904, 19.423], [6.736, 5.538, 14.659], [5.95, 4.063, 13.633], [1.792, 9.409, 17.456], [4.152, 1.838, 17.42], [5.041, 6.994, 11.784], [9.432, 1.056, 15.902], [7.825, 10.15, 18.264], [0.747, 0.556, 12.546], [0.884, 7.559, 14.4], [4.428, 5.833, 19.536], [1.742, 5.487, 12.821], [4.63, 6.703, 16.225], [4.508, 5.385, 12.815], [5.852, 3.078, 17.132], [10.265, 7.148, 16.108], [6.078, 8.897, 18.81], [3.119, 3.33, 13.374], [4.277, 0.756, 11.575], [9.908, 9.144, 16.471]]}, "structure_after_r2SCAN": {"cell_angstrom": [10.5, 10.5, 29.0], "elements": "Si O O Si O O Si O O O O O O O O O O O Si Si O Si O O O O Si Si O O Si O O Si Si O Si O Si Si O O O O Si Si O O O O O O O Si Si O O O Si Si Si O O Si O O O Si O O O Si O O O O Hf O O O O Hf O O O O Hf O O O O O O Hf O Hf O O Hf O O O O Hf Hf Hf Hf Hf O Hf Hf Hf Hf O Hf Hf Hf O Hf O O O O Hf O Hf O O O O O O O O O O Hf O O Hf O Hf O O O Sn O O Mg O O Sn O O Sn O Sn O O O Sn Sn Mg O O O", "tags": "0010011010001101100100001001101110110010011110000110110111001001011101011112112111121122221212222122122211212111212211221112211122121222112221121111111111111111111111", "positions_angstrom": [[9.808, 4.388, 6.064], [6.827, 3.411, 7.858], [8.067, 7.372, 15.162], [0.954, 9.727, 6.512], [6.502, 7.398, 5.516], [4.989, 6.659, 9.838], [2.924, 4.453, 9.213], [2.878, 5.903, 8.42], [8.695, 7.457, 9.867], [0.759, 0.532, 5.526], [5.803, 4.938, 6.068], [9.678, 7.114, 7.52], [9.845, 5.502, 14.369], [6.143, 0.64, 16.047], [9.866, 4.404, 7.679], [3.137, 8.428, 9.256], [8.36, 2.066, 11.588], [4.779, 7.23, 7.353], [6.358, 0.833, 6.5], [8.32, 0.526, 11.111], [8.28, 4.0, 5.67], [10.03, 7.358, 5.957], [0.396, 3.266, 5.572], [7.738, 0.859, 7.399], [6.733, 4.062, 10.26], [0.888, 8.255, 5.831], [6.811, 3.658, 6.262], [10.087, 6.993, 10.6], [1.991, 9.97, 11.165], [4.859, 0.7, 7.216], [-0.01, 4.265, 9.13], [3.183, 7.756, 11.81], [5.852, 2.488, 12.361], [3.263, 0.778, 7.65], [5.843, 3.28, 9.134], [2.964, 4.596, 10.839], [3.914, 7.117, 8.696], [10.159, 9.804, 7.534], [5.67, 1.319, 11.337], [6.037, 6.415, 6.711], [4.265, 3.652, 8.677], [8.275, 4.642, 12.177], [5.75, 1.791, 9.752], [1.51, 3.703, 8.947], [2.907, 4.675, 12.466], [0.844, 1.93, 6.377], [7.196, 6.24, 7.87], [6.655, 10.052, 5.519], [10.175, 5.834, 5.39], [1.593, 1.819, 11.382], [0.151, 5.649, 9.952], [2.39, 1.992, 6.94], [0.795, 8.028, 10.389], [2.789, 0.881, 10.783], [7.415, 8.677, 5.913], [9.917, 6.902, 12.242], [9.377, 3.491, 9.968], [3.034, 0.993, 9.22], [9.21, 0.554, 8.046], [8.287, 7.394, 8.288], [8.128, 3.577, 11.008], [6.299, 2.237, 5.655], [8.869, 8.301, 5.269], [2.313, 8.443, 10.655], [10.222, 1.77, 7.576], [6.682, 7.327, 12.449], [9.382, 10.191, 12.016], [3.22, 2.435, 14.641], [7.6, 8.695, 7.555], [8.926, 0.384, 9.611], [2.43, 9.941, 7.18], [0.424, 6.429, 13.552], [3.604, 0.915, 14.345], [0.366, 3.277, 18.19], [6.776, 3.73, 17.132], [5.541, 8.156, 23.395], [3.7, 0.22, 19.108], [2.163, 1.655, 19.269], [2.043, 8.158, 23.397], [9.038, 4.468, 19.78], [9.195, -0.489, 19.731], [2.799, 7.442, 16.758], [6.461, 6.543, 17.806], [3.787, 5.753, 21.392], [3.775, 6.977, 18.547], [4.075, 9.261, 17.612], [3.786, 1.755, 22.969], [9.039, 5.717, 23.354], [0.289, 8.477, 21.583], [2.039, 2.903, 23.406], [5.445, 9.674, 19.841], [5.537, 0.462, 23.339], [6.78, 0.084, 11.348], [2.04, 9.592, 21.863], [0.282, 0.507, 21.384], [5.541, 9.593, 21.866], [3.785, 0.502, 21.383], [5.803, 8.531, 15.452], [9.041, 9.597, 21.869], [9.041, 8.16, 23.401], [5.53, 1.471, 18.803], [3.79, 8.475, 21.578], [7.29, 0.506, 21.387], [3.791, 7.009, 22.973], [8.008, 6.154, 13.432], [4.3, -0.434, 15.71], [0.287, 1.755, 22.974], [7.57, 9.452, 16.05], [5.534, 2.904, 23.396], [0.18, 5.314, 18.981], [7.213, 0.394, 19.311], [7.407, 4.855, 18.581], [7.292, 7.009, 22.974], [9.046, 5.502, 17.467], [5.538, 4.343, 21.872], [2.038, 4.344, 21.879], [0.293, 9.012, 18.898], [1.936, 2.73, 15.59], [0.29, 7.011, 22.978], [9.037, 0.464, 23.344], [1.154, 6.114, 17.043], [2.063, 9.539, 19.734], [2.019, 4.686, 19.717], [9.039, 4.347, 21.88], [7.293, 5.755, 21.391], [5.989, 6.549, 15.869], [0.181, 0.557, 17.715], [4.617, 3.11, 15.215], [7.29, 3.229, 21.586], [7.294, 8.478, 21.581], [3.846, 3.772, 17.781], [2.04, 5.716, 23.35], [5.672, 4.557, 19.723], [2.035, 0.462, 23.334], [0.289, 3.23, 21.591], [5.543, 5.713, 23.344], [0.211, -0.425, 15.954], [8.448, 1.94, 19.041], [3.785, 3.226, 21.581], [7.288, 1.757, 22.973], [9.037, 2.906, 23.406], [-0.158, 1.65, 19.367], [1.077, 0.205, 14.237], [0.285, 5.758, 21.396], [3.086, 8.649, 15.2], [2.176, 2.707, 17.557], [-0.2, 7.214, 19.163], [6.65, 5.213, 14.456], [5.593, 3.793, 13.682], [1.356, 8.847, 17.172], [3.586, 1.166, 17.104], [4.962, 6.902, 11.767], [8.96, 0.086, 15.248], [7.142, 9.423, 17.955], [0.573, 0.509, 12.482], [0.571, 7.65, 14.594], [3.873, 5.182, 19.253], [1.669, 5.621, 12.927], [4.13, 6.202, 15.868], [4.389, 5.314, 12.802], [5.39, 2.366, 16.988], [9.889, 6.762, 16.198], [5.513, 8.192, 18.553], [2.929, 3.275, 13.234], [4.188, 0.67, 11.5], [9.447, 8.647, 16.874]]}, "run_times": ["melt and quench of 2 cells with the learned potential PET-MAD, 64 runs (166 atoms): 2,126 to 6,181 s each on 4 vCPUs (AMD EPYC, Intel Xeon).", "r²SCAN relaxation, 127 runs (166 atoms): 137 to 1,280 s each on 16 vCPUs (AMD EPYC, Intel Xeon).", "HSE06 single point, 4 runs (166 atoms): 487 to 764 s each on 16 vCPUs (AMD EPYC, Intel Xeon)."]}